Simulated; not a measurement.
{"formula": "PrFe2Ge2", "space_group": "I4/mmm", "property": "plasma frequency and Fermi velocity", "method": {"name": "r²SCAN", "program": "Our DFT code and BoltzTraP2 26.3.1", "known_error": "In our tests on 28 metals, its plasma frequencies missed the measured ones by 13% in the median and were mostly too high, most of all in the magnets Fe and FeSn, at 1.7 and 2.6 times the measured."}, "notes": ["BoltzTraP2 interpolated the bands from 210 irreducible k-points. The sums over the Fermi surface are at 300 K, without spin–orbit coupling. The plasma frequency is Drude's, unscreened. All electrons are taken to have one mean free path λ, which isn't calculated. Correlations that make electrons heavier are left out.", "These are the figures of the magnetic order that is given, and can change much with that order.", "The remaining notes are on the crystal's structure and ground state.", "Pr is calculated as trivalent, with its 4f electrons held in the core, so their moment and levels are left out. Its PAW file is pslibrary's, regenerated with an added f projector that was set by agreement with VASP.", "r²SCAN puts the magnetic metals Cr, Fe and Co too low in energy beside many of their compounds, so one that has been made can seem unstable, most of all where that element is among its competing phases.", "r²SCAN can give a metal moments that are too large, or that the real one lacks, and can choose the wrong order."], "values": {"plasma_frequency_eV": 3.89, "rms_fermi_velocity_1e5_m_per_s": 4.65, "resistivity_times_mean_free_path_1e-16_ohm_m2": 18.4, "lowest_plasma_frequency_eV": 3.71, "highest_plasma_frequency_eV": 4.23, "resistivity_times_mean_free_path_along_best_axis_1e-16_ohm_m2": 17.0, "resistivity_times_mean_free_path_along_worst_axis_1e-16_ohm_m2": 19.1, "spin_polarisation_of_current_percent": 60}, "structure": {"cell": {"a": 4.034, "c": 10.953}, "sites": [["Pr", "2a", 0, 0, 0], ["Fe", "4d", 0, 0.5, 0.25], ["Ge", "4e", 0, 0, 0.381]], "relaxed_in": "r²SCAN", "starting_structure": "a measured one from the Crystallography Open Database"}, "ground_state": {"method": "r²SCAN", "program": "our DFT code", "energy_above_hull_meV_per_atom": 19, "magnetic_order_without_4f_moments": "ferromagnetic"}, "notes_on_the_results": {"notes": ["The plasma frequency is 3.71 eV in the ab plane and 4.23 along c, with a root mean square of 3.89.", "The resistivity times λ is 19.1 × 10⁻¹⁶ Ω m² in the ab plane and 17.0 along c, with a harmonic mean of 18.4.", "The mean plasma frequency is 3.48 eV for the majority spin and 1.74 eV for the minority spin, which add in squares. In these sums the two spins have 0.15 and 0.33 states per eV and atom, with root-mean-square velocities of 7.49 and 2.49 × 10⁵ m/s. With one relaxation time, the current's spin polarisation is 60%, in favour of the majority spin."]}, "run_times": {"this_property": ["Our DFT code, r²SCAN single point with band energies (5 atoms, 1,152 k-points, bands at 89 k-points, spin-polarised): 21 s on 4 vCPUs (AMD EPYC).", "Our DFT code, r²SCAN single point with band energies, 2 runs (5 atoms, 1,152 k-points, spin-polarised): 8 s (bands at 210 k-points) and 9 s (bands at 320 k-points) on 16 vCPUs (AMD EPYC).", "BoltzTraP2, band interpolation and Boltzmann transport, 2 runs (5 atoms, 8 bands): 11 s (89 irreducible k-points) and 11 s (210 irreducible k-points) on 4 vCPUs (Intel Xeon).", "Together these used 7.4 vCPU-minutes."]}}